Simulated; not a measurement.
{"fragment": "CoH", "formula": "CoH", "face": "CoSi(100)", "about": "Part of a network of reactions for the thermal atomic layer deposition of CoSi on itself. The slab was cut from the crystal at rev-vdW-DF2's lattice (a = 4.419 Å), and is 7.5 Å thick, with its lowest 50% of atoms held and Co and Si outermost. In rev-vdW-DF2 it had the lowest surface energy, by only 1 to 3%, of 29 endings of 6 low-index faces that aren't polar, each in its smallest cell, at chemical potentials midway between those of the film's equilibria with its two neighbouring solids. In rev-vdW-DF2's tests of this slab with Cl, CO and an adatom, a finer k-mesh than the energies' moved an energy of adsorption by up to 0.008 eV (0.5%), a wider cell (where the site was the same) by 0.005 eV (0.3%), and more held layers by 0.01 eV (0.7%), where the percentages are of those energies' mean size. The clean slab has no moment in rev-vdW-DF2, but r²SCAN+rVV10 has a magnetic state that is 20 meV an atom lower, which isn't used.", "method": "Plane-wave PAW DFT. rev-vdW-DF2 made the structures and vibrations, from starts that learned potentials proposed, and r²SCAN+rVV10, optB88-vdW and RPBE are single points on those structures. optB88-vdW is close kin to rev-vdW-DF2, so their agreement shows little, and RPBE has no dispersion, so it binds large fragments too weakly. A star marks what is adsorbed. Each fragment is alone in its cell on a clean face, where a film that grows is crowded and rough. Energies are electronic, with no zero-point energy unless they say so. The slab is Co48Si48, with its lowest 48 atoms held, in a cell of 1.17 nm² by 22.5 Å, with a dipole correction. Its k-mesh is 2×2 shifted for structures and 3×3 for energies, which are extrapolated from a Gaussian smearing of 0.2 eV. Each energy had a search for lower electronic states. rev-vdW-DF2's also tested for a magnet, and the other methods have spin only where it found one. Free molecules and solids were relaxed in rev-vdW-DF2 too, in cells and meshes of their own, and each method has one cutoff for them and the slab. Atoms count as bonded within 1.22 times the sum of their covalent radii plus 0.1 Å, and hollows of different stacking aren't told apart. Wavenumbers are with the slab held still, so by the reduced mass the stretch of a bond to one of its atoms is too low, by up to about half where that atom is much the lighter.", "search": "The learned potential PET-MAD relaxed 32 starts, which were made by docking it at random sites. It then tried 16 changes to the lowest. Another learned potential relaxed 48 more starts. DFT relaxed 3 of the proposed structures.", "known_errors": ["Against 9 binding energies of H, O and small molecules on Ru, Rh and Ir, derived from measurements, the mean absolute error was 0.33 eV (29% of the mean size) in rev-vdW-DF2, 0.49 (43%) in r²SCAN+rVV10, 0.33 (29%) in optB88-vdW and 0.29 (25%) in RPBE. In rev-vdW-DF2, all of them were too strong. RPBE's error is mostly that of NH₃ and two alkanes, which it binds too weakly or not at all. In rev-vdW-DF2, 7 differences between them of over 0.2 eV (0.61 on average) were 25% off, and 100% had the right sign. So rev-vdW-DF2 missed our pass mark (0.2 eV and 25%, with differences under 50% off and 85% right in sign). Trends between faces are barely tested. No measured case had a halogen, a precursor or a large ligand, or was on Mo or a compound.", "In all 26 whole reactions that were checked against tabulated enthalpies (of metal halides, carbonyls and RuO₄), all four methods put the way from the gaseous precursor to the film too far uphill, by a mean 1.6 to 1.9 eV a molecule (47% to 57% of the mean size). Their spread doesn't show this error, and how it's shared among the steps is unknown.", "A random 75 early fragments were searched again, about three times as hard and from another seed. In rev-vdW-DF2 that found a state over 0.1 eV lower (3% of a mean formation energy) in 6 of them, by at most 0.8 eV. The larger ones among them had had about 50 to 65 starts on PET-MAD, where later ones have 112."], "formation_energy_eV": {"reaction": "Co(solid) + 0.5 H2(g) → CoH*", "rev-vdW-DF2": 0.48, "optB88-vdW": 0.47, "RPBE": 0.42, "range": "0.06 eV, 13% of their mean size (0.01 eV without RPBE)", "signs": "agree"}, "in_rev-vdW-DF2": {"bonded": "Co to 3 Co and 2 Si; H to 1 Co", "bonds_to_the_slab_Å": {"Co1–Si(s)": [2.16, 2.25], "Co1–Co(s)": [2.54, 2.57, 2.58], "H2–Co(s)": [1.62]}, "own_bonds_Å": {"Co1–H2": 1.72}, "bader_charge_e": -0.39, "bader_charges_e": {"Co1": -0.08, "H2": -0.31}, "work_function_eV": {"clean": 4.79, "with_it": 4.74}, "d_band_centre_of_the_bonded_atoms_when_clean_eV": -1.15, "moment_of_the_cell_μB": 1.75, "largest_move_of_a_slab_atom_Å": 0.24, "wavenumbers_cm-1": "101 188 232 501 1045 1362", "poses_and_their_eV_above_it_on_the_structures_mesh": [["Co to 3 Co and 2 Si; H to 1 Co", 0.0], ["Co to 3 Co and 2 Si; H to 1 Co", 0.03], ["Co to 3 Co and 2 Si; H to 1 Co", 0.05]], "structure_Å": "Co1 0.00 0.00 1.08; H2 -0.60 -1.56 1.50; Co(s) -1.56 0.31 -0.90; Si(s) 0.64 -0.68 -0.87; Si(s) 0.06 2.03 0.12; Co(s) -0.89 -2.17 0.03; Co(s) 2.17 0.88 0.00"}, "notes_on_the_results": {"doubts": ["It has a moment, but r²SCAN+rVV10 would make the whole slab a magnet. So that method ran without spin, and its energy includes rev-vdW-DF2's change with spin, of -0.10 eV.", "The solid metal has r²SCAN+rVV10's own change with spin, which is larger than rev-vdW-DF2's. So no energy against it is given in that method where the surface takes rev-vdW-DF2's."]}, "run_times": ["a search for a fragment's poses with the learned potential PET-MAD (98 atoms): 187 s on 16 vCPUs (Intel Xeon).", "relaxations with a learned potential, and not DFT (98 atoms): 5 s on one shared H100.", "rev-vdW-DF2 relaxation of a slab, 4 runs (96 to 98 atoms): 26 to 414 s each on 16 vCPUs (AMD EPYC).", "rev-vdW-DF2 single point on a slab, with a search for lower electronic states, 4 runs (96 to 98 atoms): 20 to 1,675 s each on 16 vCPUs (AMD EPYC, Intel Xeon).", "r²SCAN+rVV10 single point on a slab, with a search for lower electronic states, 2 runs (96 to 98 atoms): 140 to 161 s each on 16 vCPUs (AMD EPYC).", "optB88-vdW single point on a slab, with a search for lower electronic states, 2 runs (96 to 98 atoms): 38 to 960 s each on 16 vCPUs (AMD EPYC).", "RPBE single point on a slab, with a search for lower electronic states, 2 runs (96 to 98 atoms): 33 to 857 s each on 16 vCPUs (AMD EPYC).", "rev-vdW-DF2 force constants of an adsorbate by finite differences in the DFT code (98 atoms): 416 s on 16 vCPUs (AMD EPYC)."]}